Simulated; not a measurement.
{"formula": "RbGaPo2", "space_group": "I4/mcm", "property": "effective masses", "method": {"name": "r²SCAN+rVV10 without spin–orbit coupling or phonons, as the bare bands' conductivity masses, averaged over each edge's carriers at 300 K", "program": "The DFT code and BoltzTraP2 26.3.1", "known_error": "In our tests on two lead chalcogenides, of whose gaps spin–orbit coupling takes much, masses without it were about four times the measured ones or more."}, "notes": ["A carrier's mass is the harmonic mean over directions.", "The distance to the next band is the least at one k-point, among the states within 0.1 eV of the edge.", "Coordinates of k are in the reciprocal axes of the conventional cell.", "The remaining notes are on the crystal's structure and ground state.", "Nearly all the compounds of Po from which the hull is built are copies of like elements' compounds, so a missing competing phase is likelier than usual.", "The ground state's two gaps alone don't show whether spin–orbit coupling has inverted the bands.", "Without spin–orbit coupling, the gap in r²SCAN+rVV10 of a compound of Pb, Bi or Po can be far wider than the real one, as it is in PbTe and Bi₂Te₃.", "With spin–orbit coupling a gap in r²SCAN+rVV10 is usually too narrow, unless the bands are inverted, so it needn't be nearer the real one than the gap without."], "caution": "Some of these results are doubtful; see the notes after them.", "structure": {"cell": {"a": 8.926, "c": 7.195}, "sites": [["Rb", "4a", 0, 0, 0.25], ["Ga", "4b", 0, 0.5, 0.25], ["Po", "8h", 0.1652, 0.6652, 0]], "relaxed_in": "r²SCAN+rVV10", "starting_structure": "a guess, made by putting other elements into another crystal's structure, with its cell estimated from like compounds, by learned potentials and a fit to DFT's volumes"}, "values": {"electron_mass_mₑ": 0.27, "electron_masses_by_direction_mₑ": {"in the ab plane": 0.27, "along c": 0.26}, "electron_density_of_states_mass_mₑ": 0.26, "effective_density_of_conduction_states_at_300_K_per_cm3": 3.3e+18, "conduction_bottom_at": "zone-boundary point k = (1, 0, 0)", "distance_to_the_next_conduction_band_eV": 1.83, "hole_mass_mₑ": 0.65, "hole_masses_by_direction_mₑ": {"in the ab plane": 0.59, "along c": 0.82}, "hole_density_of_states_mass_mₑ": 2.2, "effective_density_of_valence_states_at_300_K_per_cm3": 8e+19, "valence_top_at": "near k = (0.22, 0.22, 0)", "distance_to_the_next_valence_band_eV": 0.0}, "ground_state": {"method": "r²SCAN+rVV10", "program": "dft", "energy_above_hull_meV_per_atom": 0, "magnetic_order": "none"}, "notes_on_the_results": {"notes": ["Spin–orbit coupling, which is left out, takes much of HSE06's gap, so the real masses may be far from these, and even several times lighter.", "With spin–orbit coupling the valence top is at Γ, so the holes' masses may differ from these."]}, "run_times": {"this_property": ["r²SCAN+rVV10 single point with band energies, 2 runs (8 atoms, 96 k-points): 12 s (bands at 1 k-point) and 19 s (bands at 27 k-points) on 4 vCPUs (AMD EPYC).", "r²SCAN+rVV10 single point with band energies, 5 runs (8 atoms, 96 k-points): from 15 s (bands at 142 k-points) to 52 s (bands at 320 k-points) on 16 vCPUs, summing to 2.6 min.", "BoltzTraP2, band interpolation and Boltzmann transport (8 atoms, 4 bands, 628 irreducible k-points): 17 s on 4 vCPUs (AMD EPYC).", "Together these used 44 vCPU-minutes."]}}